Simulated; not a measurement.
{"formula": "MgInBi", "space_group": "F-43m", "property": "orbital make-up of the electronic states", "method": {"name": "r²SCAN+rVV10, with Löwdin's projections of the states", "program": "our DFT code", "known_error": "In our tests on 61 crystals, our DFT code and VASP agreed within 0.05 eV on a centre and 1 point on a share nine times in ten, but another choice of orbitals often changes a share by 10 to 60% of itself, and typically moves a centre by 0.1 eV, or by 0.3 for an early metal's d and 0.7 for a metal's p."}, "notes": ["Our DFT code projects the states on free atoms' orbitals, made orthogonal by Löwdin's method, and our own script averages over energy, so counts and shares are approximate.", "A shell's centre is the mean energy of the middle 80% of its filled states, over all its element's atoms, and its marks are the means around their 10% and 90% points. Its count includes its share of the bonds, so a formally empty shell has one too.", "Energies are from the Fermi level, and states are counted down to −17 eV. A shell may have gaps between its marks, so its centre is a mean and needn't be a level. Weight in a distant band can pull a mark far out, and the centre too.", "Densities of states are of both spins, and are converged to about 5%, except beside narrow peaks and in dips. Those at the Fermi level are averaged over about 0.1 eV, so beside a steep edge they take in its tail.", "The rest of the states lies in shells that aren't named, such as most elements' outer s, or in no orbital, as between the atoms. Most metals' empty p shells aren't projected on, so their neighbours' counts and shares take in part of that weight.", "These states are calculated without spin–orbit coupling, which would split Bi 6p and In 5p."], "caution": "The crystal's structure or ground state is in some doubt; see the notes after the results.", "structure": {"cell": {"a": 7.022}, "sites": [["Mg", "4a", 0, 0, 0], ["In", "4c", 0.25, 0.25, 0.25], ["Bi", "4d", 0.75, 0.75, 0.75]], "relaxed_in": "r²SCAN+rVV10", "starting_structure": "a calculated one from the Alexandria database"}, "values": {"filled_shells": {"In 5s": {"electrons_per_atom": 1.7, "centre_eV": -4.86, "lower_mark_eV": -6.7, "upper_mark_eV": -0.9}, "In 5p": {"electrons_per_atom": 1.9, "centre_eV": null, "lower_mark_eV": null, "upper_mark_eV": -1.0}, "Bi 6s": {"electrons_per_atom": 1.8, "centre_eV": -10.98, "lower_mark_eV": -11.6, "upper_mark_eV": -6.6}, "Bi 6p": {"electrons_per_atom": 3.7, "centre_eV": -2.63, "lower_mark_eV": -5.8, "upper_mark_eV": -0.8}}, "states_at_the_fermi_level_per_eV_per_atom": 0.017, "mean_states_per_eV_per_atom_in_ranges_from_the_fermi_level": {"−1.5 to 0 eV": 0.4, "−0.3 to 0 eV": 0.015, "0 to 0.3 eV": 0.19, "0 to 1.5 eV": 0.41}, "shares_at_the_fermi_level_percent": {"In 5p": 56, "Bi 6p": 19, "In 5s": 9, "Bi 6s": 8, "the rest": 9}, "states_at_the_fermi_level_per_eV_per_atom_of_its_element": {"In 5s": 0.004, "In 5p": 0.028, "Bi 6s": 0.004, "Bi 6p": 0.009}}, "ground_state": {"method": "r²SCAN+rVV10", "program": "our DFT code", "energy_above_hull_meV_per_atom": 96, "magnetic_order": "none"}, "notes_on_the_results": {"notes": ["Part of In 5p lies far down, among the s bands, which pull its lower mark down to −9.2 eV, and can pull its centre too, which comes out at −3.07 eV, so neither is given as a value.", "Within 1.5 eV of the Fermi level the density of states, per eV and atom and averaged over about 0.1 eV, is highest (0.76) at −0.60 eV. It stays above half of that from −0.97 to −0.43 eV. Within 1.5 eV of the Fermi level it is lowest (0.006) at −0.05 eV.", "The remaining notes are on the crystal's structure and ground state.", "Another structure of this formula, one from Alexandria in space group Pnma, lies 37 meV per atom below the crystal.", "The ground state's bands, in r²SCAN+rVV10, touch or overlap only slightly, and that functional can close a real gap."]}, "run_times": {"this_property": ["Our DFT code, r²SCAN+rVV10 single point with density of states (3 atoms, 7×7×7 k-mesh, 16×16×16 k-mesh for the density of states): 21 s on 4 vCPUs (Intel Xeon)."]}}